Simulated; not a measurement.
{"formula": "TbZn2PN4", "space_group": "I-42m", "property": "effective masses", "method": {"name": "r²SCAN without spin–orbit coupling or phonons, as the bare bands' conductivity masses, averaged over each edge's carriers at 300 K", "program": "Our DFT code and BoltzTraP2 26.3.1", "known_error": "We have no test with 4f electrons in the core, and in our tests against HSE06 with spin–orbit coupling, r²SCAN's mean masses were 8% off for the electrons of 12 semiconductors and 13% off for the holes of nine, which were mostly too light."}, "notes": ["A carrier's mass is the harmonic mean over directions.", "The distance to the next band is the least at one k-point, among the states within 0.1 eV of the edge.", "Real 4f levels, which are left out, can lie within the gap, and then take the place of a band edge.", "Coordinates of k are in the reciprocal axes of the conventional cell.", "The remaining notes are on the crystal's structure and ground state.", "Tb is calculated as trivalent, with its 4f electrons held in the core, so their moment and levels are left out. Its PAW file is pslibrary's, regenerated with an added f projector that was set by agreement with VASP.", "The gap in r²SCAN is usually too narrow, but the 4f levels that are left out, above all Pr's and Tb's, can really lie inside a wide gap, and make the real one narrower still."], "values": {"electron_mass_mₑ": 0.33, "electron_masses_by_direction_mₑ": {"in the ab plane": 0.31, "along c": 0.36}, "electron_density_of_states_mass_mₑ": 0.32, "effective_density_of_conduction_states_at_300_K_per_cm3": 4.5e+18, "conduction_bottom_at": "Γ", "distance_to_the_next_conduction_band_eV": 1.24, "hole_mass_mₑ": 0.76, "hole_masses_by_direction_mₑ": {"in the ab plane": 0.72, "along c": 0.84}, "hole_density_of_states_mass_mₑ": 1.2, "effective_density_of_valence_states_at_300_K_per_cm3": 3.2e+19, "valence_top_at": "zone-boundary point k = (0.5, 0.5, 0)", "distance_to_the_next_valence_band_eV": 0.92}, "structure": {"cell": {"a": 5.098, "c": 6.935}, "sites": [["Tb", "2a", 0, 0, 0], ["Zn", "4d", 0, 0.5, 0.25], ["P", "2b", 0, 0, 0.5], ["N", "8i", 0.1919, 0.1919, 0.3693]], "relaxed_in": "r²SCAN", "starting_structure": "a calculated one from the Alexandria database"}, "ground_state": {"method": "r²SCAN", "program": "our DFT code", "energy_above_hull_meV_per_atom": 0, "magnetic_order_without_4f_moments": "none"}, "run_times": {"this_property": ["Our DFT code, r²SCAN single point with band energies, 6 runs (8 atoms, 5×5×5 k-mesh): from 10 s (bands at 46 k-points) to 43 s (bands at 252 k-points) on 4 vCPUs (Intel Xeon), summing to 2.2 min.", "BoltzTraP2, band interpolation and Boltzmann transport (8 atoms, 2 bands, 566 irreducible k-points): 26 s on 4 vCPUs (AMD EPYC).", "Together these used 11 vCPU-minutes."]}}